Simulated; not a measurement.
{"formula": "SrCaAuZn", "space_group": "Amm2", "property": "electric field gradients and quadrupole couplings", "method": {"name": "r²SCAN", "program": "dft", "known_error": "These runs use's own PAW data, which differ from the ground state's."}, "notes": ["The gradients are for atoms at rest. Vzz is the tensor's principal value of largest size. A coupling is the size of eQVzz/h, for the isotope's tabulated quadrupole moment Q (Stone, IAEA, INDC(NDS)-0833, 2021).", "Spin–orbit coupling is left out, which can move the gradients at and beside Au. In our tests it moved some heavy elements' by next to nothing, and Bi's in Bi₂Se₃ by over half."], "caution": "Some of these results are doubtful; see the notes after them.", "structure": {"cell": {"a": 4.485, "b": 4.36, "c": 11.465}, "sites": [["Sr", "2a", 0, 0, 0], ["Ca", "2b", 0.5, 0, 0.2848], ["Au", "2b", 0.5, 0, 0.586], ["Zn", "2a", 0, 0, 0.7121]], "relaxed_in": "r²SCAN", "starting_structure": "a calculated one from the Alexandria database"}, "values": {"sites": {"Sr": {"Vzz_1e21_V_per_m2": -2.55, "asymmetry": 0.5, "isotope": "87Sr", "quadrupole_coupling_size_MHz": 18.8, "highest_NQR_line_MHz": 3.07}, "Ca": {"Vzz_1e21_V_per_m2": -0.86, "asymmetry": 0.46, "isotope": "43Ca", "quadrupole_coupling_size_MHz": 0.846, "highest_NQR_line_MHz": 0.177}, "Au": {"Vzz_1e21_V_per_m2": 22.6, "asymmetry": 0.05, "Vzz_axis": "along b", "isotope": "197Au", "quadrupole_coupling_size_MHz": 299, "highest_NQR_line_MHz": 149}, "Zn": {"Vzz_1e21_V_per_m2": -3.94, "asymmetry": 0.54, "isotope": "67Zn", "quadrupole_coupling_size_MHz": 11.6, "highest_NQR_line_MHz": 3.32}}}, "ground_state": {"method": "r²SCAN", "program": "dft", "energy_above_hull_meV_per_atom": 33, "magnetic_order": "none"}, "notes_on_the_results": {"notes": ["By Löwdin's projections in the DFT code, Au's d orbitals hold 9.71 electrons, and dxy + dx²−y² − (dxz + dyz)/2 − dz² is 0.00, with z along the axis of Vzz. These counts move charge from anions to cations, so they compare only between sites with like neighbours, and to about 0.03 electron. A positive imbalance makes Vzz more positive, but uneven p orbitals, which aren't counted, often outweigh it.", "The gradient at Au is less sure than the known error says. Those of linear gold(I) were 11 to 38% too small, and those of square-planar gold(III) up to 1.9 mm/s off, most of all where the measured one is near zero.", "At Sr, Ca and Zn, a coarser mesh of k-points may change the gradient by up to a quarter, or by 0.04 × 10²¹ V/m² where it is small."]}, "run_times": {"this_property": ["r²SCAN single point with electric field gradients (4 atoms, 9,600 k-points): 3.2 min on 4 vCPUs (Intel Xeon).", "r²SCAN single point with electric field gradients on a coarser k-mesh as a check (4 atoms, 3,600 k-points): 68 s on 4 vCPUs (Intel Xeon).", "r²SCAN single point (4 atoms, 1,944 k-points): 64 s on 4 vCPUs (AMD EPYC).", "Together these used 22 vCPU-minutes."]}}